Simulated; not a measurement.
{"molecule": "B(OiPr)2", "what": "The cross section and rate for the ionisation of diisopropoxoboron by electrons, with its polarisability, in the gas", "formula": "C6H14BO2", "ligands": {"OiPr": "isopropoxo"}, "about": "Each species is calculated as one molecule in vacuum, in its lowest form found. Molecules are chosen to fill series, and some have never been made.", "series": ["The ions of M(OiPr)2, in the gas", "The ions of B(OiPr)X, in the gas", "The ions of BX2, in the gas", "The ions of BH₂₋ₙ(OiPr)ₙ, in the gas", "The ions of BMe₂₋ₙ(OiPr)ₙ, in the gas", "The ions of BCl₂₋ₙ(OiPr)ₙ, in the gas", "The ions of B(OiPr)ₙ, in the gas"], "method": {"structure": "The lowest form found of the neutral, a doublet, from starts that the learned potential OrbMol-v2 proposed. It was relaxed in ωB97X-D3(BJ), in PySCF.", "cross_section": "The binary-encounter-Bethe (BEB) model of Kim and Rudd (Phys. Rev. A 50, 3954), a formula with no fitted constant, on the binding and kinetic energies of Hartree–Fock orbitals from PySCF 2.15.1. Those are in def2-TZVP. The level with the largest share (100%) of the orbital that ωB97X-D3(BJ)'s ion lacks is moved to ωB97M-V's vertical ionisation energy, as is any that lies above that, and the others keep Hartree–Fock's energies, which are often too deep. The rates depend strongly on those levels, so they're rougher than the peak. It's the total over all the ions that a collision gives, but leaves out excitation followed by autoionisation. Orbitals of like energies are listed together.", "on_G₀W₀'s_levels": "The same sum, on ωB97X-D3(BJ)'s orbitals in that basis, with their binding energies from PySCF's G₀W₀ (density-fitted, by analytic continuation), and with no level moved. Each estimates a band of the photoelectron spectrum, without spin–orbit coupling, though beyond about 20 eV a real band often breaks up into satellites. Levels that DFT puts deeper than 40 eV only keep DFT's energies, and are marked so. A level's make-up is Löwdin's, in the free atoms' orbitals. Each spin has levels of its own, which only roughly stand for the ion's multiplets.", "dipole_and_polarisability": "ωB97M-V without its VV10 term, in PySCF, with all electrons in x2c-TZVPPall and diffuse functions. The polarisability is the electronic part alone, from the dipole in small static fields."}, "checks_against_measurements": ["On 13 measured peak cross sections of main-group molecules (etchants, CO2 and halides of Si, Ga, Ge and Sn), BEB on Hartree–Fock's levels is off by a mean of 1.54 Å² (20.6%), and it misses the limits that were set beforehand (20% in values, 50% in their differences, and 85% of those with the right sign). Its mean signed error is -9.8%, and its largest is 3.71 Å². Its differences between related molecules are 38% off, and 10 of the 11 that are clearly not zero have the right sign. On those 13, BEB on G₀W₀'s levels is off by 22.7%, and misses the limits too. On 7 more (alcohols, oxides of nitrogen and C2H2), which are too few to judge, the two are off by 12.5% and 20.6%, or 16.1% and 19.5% with a rough value for SiMe4.", "The rates, and the cross sections away from the peak, aren't checked.", "On 240 measured photoelectron bands up to 20 eV, of 50 small closed-shell molecules with no metal (matched in order), G₀W₀ is off by a mean of 0.24 eV (1.6%) and at most 1.0 eV, which passes the limit of 3% that was set beforehand. On 58 measured first bands of closed shells, many with heavy atoms, G₀W₀ is off by a mean of 0.15 eV (1.3%) and at most 0.5 eV, which passes the limit of 3% that was set beforehand. Radicals' aren't checked.", "On 16 measured polarisabilities (of hydrides, halides, three metallocenes and OsO4), ωB97M-V is off by a mean of 0.31 Å³ (3.6%), which passes the limit of 6% that was set beforehand, as do its trends. It had no case like this one, so this counts as unchecked."], "vertical_ionisation_energy_eV": {"ωB97M-V": 7.38, "PBE0-D3(BJ)": 7.57, "r²SCAN-D4": 7.59, "B2GP-PLYP-D3(BJ)": 7.44, "CCSD(T)": 7.48}, "Hartree–Fock_orbitals_[binding_eV,kinetic_eV,electrons]": [[8.9, 34.9, 1, "moved to the ionisation energy"], [11.8, 55.4, 2], [12.7, 39.9, 5], [12.9, 35.3, 1], [13.8, 34.1, 2], [14.1, 34.1, 2], [14.2, 42.6, 2], [14.7, 27.6, 4], [14.8, 32.6, 2], [15.1, 41.9, 3], [15.7, 37.5, 1], [16.3, 36.4, 2], [16.6, 32.4, 2], [16.9, 39.8, 2], [17.1, 34.3, 2], [19.0, 41.5, 2], [19.6, 39.6, 1], [20.0, 40.7, 1], [21.6, 40.7, 2], [22.5, 42.8, 2], [25.5, 35.2, 4], [28.5, 40.0, 4], [37.1, 70.1, 3], [37.7, 69.4, 1], [207.8, 296.7, 2], [305.9, 435.9, 12], [559.3, 794.3, 4]], "BEB_cross_section_Å²": {"8 eV": 0.078, "10 eV": 0.341, "12 eV": 0.58, "15 eV": 1.68, "20 eV": 5.67, "30 eV": 12.2, "50 eV": 18.2, "70 eV": 19.8, "100 eV": 19.6, "200 eV": 15.9, "500 eV": 9.52, "1000 eV": 5.81}, "its_peak": {"eV": 80, "Å²": 19.9}, "BEB_rate_coefficient_for_Maxwellian_electrons_m³_per_s": {"kT = 2 eV": {"value": 4.6e-16, "with_the_methods'_highest_and_lowest_ionisation_energies": [4.1e-16, 4.6e-16]}, "kT = 3 eV": {"value": 3.2e-15, "with_the_methods'_highest_and_lowest_ionisation_energies": [3e-15, 3.2e-15]}, "kT = 5 eV": {"value": 2.1e-14, "with_the_methods'_highest_and_lowest_ionisation_energies": [2.1e-14, 2.1e-14]}, "kT = 10 eV": {"value": 1.2e-13, "with_the_methods'_highest_and_lowest_ionisation_energies": [1.2e-13, 1.2e-13]}}, "on_G₀W₀'s_levels": {"G₀W₀_levels_[binding_eV,kinetic_eV,electrons,make-up]": [[7.8, 35.3, 1, "35% B 2s, 34% B 2p"], [10.6, 60.3, 2, "68% O 2p, 25% C 2p"], [11.7, 45.3, 1, "33% O 2p, 31% C 2p"], [11.9, 42.8, 4, "46% C 2p, 24% O 2p"], [12.0, 38.3, 1, "43% C 2p, 36% H 1s"], [13.1, 34.5, 3, "53% C 2p, 32% H 1s"], [13.2, 44.6, 2, "45% C 2p, 32% O 2p"], [13.3, 35.2, 1, "44% C 2p, 33% H 1s"], [14.0, 28.0, 4, "59% C 2p, 36% H 1s"], [14.0, 39.6, 4, "38% C 2p, 27% O 2p"], [14.1, 33.0, 1, "51% C 2p, 32% H 1s"], [14.3, 40.8, 1, "32% C 2p, 32% O 2p"], [15.0, 35.0, 2, "60% C 2p"], [15.4, 37.6, 2, "44% C 2p, 34% O 2p"], [15.6, 32.2, 3, "62% C 2p, 21% H 1s"], [15.9, 33.6, 1, "57% C 2p"], [17.4, 39.8, 2, "42% C 2p, 37% O 2p"], [18.0, 38.2, 2, "42% C 2p, 26% O 2p"], [19.5, 42.6, 2, "29% C 2s, 28% H 1s"], [20.3, 44.7, 2, "32% O 2p, 23% C 2s"], [22.7, 36.1, 4, "48% C 2s, 32% H 1s"], [25.0, 41.6, 4, "54% C 2s, 21% H 1s"], [31.2, 70.6, 2, "61% O 2s"], [31.9, 69.6, 2, "62% O 2s"], [187.3, 296.2, 2, "99% B 1s", "DFT's"], [279.9, 435.5, 12, "99% C 1s", "DFT's"], [523.1, 793.8, 4, "100% O 1s", "DFT's"]], "BEB_cross_section_Å²": {"8 eV": 0.0252, "10 eV": 0.257, "12 eV": 0.608, "15 eV": 2.39, "20 eV": 7.2, "30 eV": 14.6, "50 eV": 20.8, "70 eV": 22.4, "100 eV": 22.0, "200 eV": 17.7, "500 eV": 10.5, "1000 eV": 6.37}, "its_peak": {"eV": 78, "Å²": 22.4}, "BEB_rate_coefficient_for_Maxwellian_electrons_m³_per_s": {"kT = 2 eV": 4.9e-16, "kT = 3 eV": 3.8e-15, "kT = 5 eV": 2.6e-14, "kT = 10 eV": 1.4e-13}, "agreement": "Its first level, at 7.77 eV, is 5% above ωB97M-V's vertical ionisation energy. Its peak is 13% above that on Hartree–Fock's levels, and its rate at kT = 3 eV is 20% above theirs."}, "in_ωB97M-V": {"dipole_moment_D": 1.05, "mean_polarisability_Å³": 15.6}, "atoms_in_ωB97X-D3(BJ)_Å": "B 0.000 0.000 0.000; C -2.485 2.345 -0.464; C -2.092 0.927 -0.849; C -3.289 0.008 -1.043; O -1.274 0.385 0.203; H -1.591 2.972 -0.331; H -3.115 2.796 -1.247; H -3.050 2.341 0.481; H -1.493 0.950 -1.776; H -3.942 0.390 -1.843; H -2.959 -1.006 -1.315; H -3.874 -0.056 -0.112; C 2.213 -2.398 1.122; C 2.115 -0.914 0.805; C 3.004 -0.054 1.691; O 0.751 -0.501 0.999; H 1.552 -2.980 0.462; H 1.912 -2.585 2.165; H 3.246 -2.754 0.985; H 2.380 -0.746 -0.254; H 4.061 -0.341 1.571; H 2.899 1.009 1.429; H 2.724 -0.181 2.748", "run_times": ["ωB97X-D3(BJ) relaxations of a neutral species, with its vibrations, and its single points in four functionals and with spin–orbit coupling, and its ions at that structure, its Hartree–Fock orbitals and its dipole in small fields, in PySCF (23 atoms): 1,469 s on 8 vCPUs (AMD EPYC).", "ωB97X-D3(BJ) single points of a neutral and its cation, with the neutral's Hartree–Fock orbitals and G0W0 levels, in PySCF (23 atoms): 253 s on 8 vCPUs (AMD EPYC)."]}